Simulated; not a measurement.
{"material": "amorphous Si₆₇N₃₃ at 2.591 g/cm³", "family": "covalent amorphous films", "design": {"base": "Si", "second": "N", "second_percent": 33, "third": null, "third_percent": 0, "fourth": null, "fourth_percent": 0, "packing": 98}, "nominal_atomic_percent": {"N": 33.0, "Si": 67.0}, "method": "One cell of this glass, which learned potentials quenched from the melt and DFT then relaxed. One cell's values scatter about the glass's. Springs hindered gas molecules from forming while it was hot, and where there is Si they also hinder any O from bonding to C or H. The density is an input. So fast a quench leaves far more dangling bonds than a real film has, and the composition may really crystallise or unmix. VASP then calculated the cells in r²SCAN+rVV10 at one k-point, without spin. A cell counts as relaxed if no force is over 0.15 eV/Å. A learned potential proposes how the ions follow a strain or a field, and directions in which it slides are pinned. That can leave one cell's modulus a fifth too high. The moduli are Voigt's averages, an upper bound. Neighbours are counted within 0.4 Å of the sum of their covalent radii but not across four-membered rings, and their means are over the atoms other than hydrogen. The mean bond length averages each kind of bond's median, and leaves out bonds to hydrogen. The formation energy is from the elements' crystals and molecules, whose runs had their own cutoff and k-meshes, with no correction. The electrons' responses are plain r²SCAN's. The spectrum is of independent electrons on a finer mesh, with the empty bands raised by HSE06's shift. The index is at 633 nm, from ε∞ in a finite field, with that spectrum's dispersion. A defect's absorption can pull a cell's index below √ε∞.", "check_against_measurements": {"summary": "Against measurements on deposited films, at their measured densities, this method's mean error, and its root-mean-square error in a change, were: Young's modulus 15% high and 31% (9 cases, and 4 with no value); index 31% high and 76% (10 cases, and 7 with no value); dielectric constant κ 4% low and 23% (13 cases, and 1 with no value). Over amorphous materials of all sorts, they were 1% high and 2% for 50 bond lengths, and 1% high and 13% for 53 coordination numbers. The index did no better than predicting no change. No formation energy or thermal conductivity was compared.", "properties": {"Young's modulus": {"bar": "missed, with an error in a change of 31%, against a bar of 22% and 143% for predicting no change", "least_change_taken_as_resolved": "37%"}, "dielectric constant κ": {"bar": "missed, with an error in a change of 23%, against a bar of 15% and 40% for predicting no change", "least_change_taken_as_resolved": "27%"}, "mean bond length": {"bar": "missed, with an error in a change of 2.7% among films, against a bar of 2% and 22% for predicting no change", "least_change_taken_as_resolved": "4%"}, "mean coordination number": {"bar": "missed, with an error in a change of 13% (15% among films), against a bar of 10% and 69% for predicting no change", "least_change_taken_as_resolved": "17%"}}, "failed": {"refractive index": "an error in a change of 76%, against a bar of 3.5% and 18% for predicting no change"}}, "atoms_in_the_cell": {"N": 32, "Si": 65}, "density_g_per_cm3": 2.591, "youngs_modulus_gpa": 176.577, "mean_coordination": 3.649, "mean_bond_length_angstrom": 2.031, "formation_energy_ev_per_atom": -0.47, "pressure_gpa": -2.175, "static_dielectric_constant": 11.864, "refractive_index": 3.322, "bulk_modulus_gpa": 108.273, "shear_modulus_gpa": 71.885, "electronic_dielectric_constant": 8.685, "hse06_gap_between_levels_at_gamma_ev": 0.815, "failures": [], "structure_from_the_learned_potential": {"cubic_cell_side_angstrom": 11.337, "positions_angstrom": {"N": [[5.566, 4.64, 5.359], [4.259, 3.709, 2.993], [0.256, 6.156, 5.572], [10.444, 7.385, 3.263], [8.552, 5.911, 4.962], [9.477, 1.296, 3.685], [9.813, 0.685, 6.461], [0.563, 9.418, 1.758], [0.067, 2.7, 5.082], [1.918, 7.976, 3.689], [4.273, 5.457, 7.811], [0.586, 2.219, 10.689], [2.107, 4.171, 6.535], [8.706, 3.174, 5.695], [1.606, 4.541, 3.717], [6.099, 7.084, 6.337], [10.614, 4.536, 0.184], [9.776, 1.23, 9.234], [2.187, 3.961, 0.877], [3.391, 5.853, 10.667], [3.342, 6.269, 5.206], [0.157, 2.678, 2.186], [6.089, 6.208, 9.952], [0.599, 2.165, 7.764], [3.408, 6.127, 2.241], [7.841, 5.298, 7.63], [1.03, 6.733, 1.231], [0.067, 10.795, 10.576], [7.129, 3.564, 3.376], [9.688, 1.162, 0.764], [10.076, 4.571, 3.605], [2.665, 3.596, 9.247]], "Si": [[4.122, 0.139, 6.958], [10.829, 6.226, 0.499], [8.585, 10.768, 6.141], [1.835, 5.349, 5.293], [7.242, 3.375, 1.357], [9.881, 1.935, 5.275], [3.439, 7.151, 3.667], [9.203, 8.461, 6.779], [4.795, 5.94, 6.199], [4.211, 8.618, 0.498], [3.596, 9.233, 6.502], [1.192, 11.095, 4.762], [7.918, 1.246, 0.78], [8.544, 4.265, 4.365], [0.539, 3.377, 0.64], [1.325, 2.646, 6.258], [8.029, 0.292, 3.996], [2.907, 1.231, 5.313], [0.952, 10.961, 2.489], [0.177, 7.73, 6.445], [3.42, 3.97, 7.679], [1.552, 2.281, 9.24], [5.67, 4.62, 3.585], [6.423, 10.667, 7.09], [10.783, 0.83, 7.881], [2.836, 0.356, 9.003], [2.762, 6.764, 0.734], [8.907, 4.282, 10.907], [3.899, 0.909, 11.198], [7.178, 10.784, 2.033], [8.888, 7.93, 9.053], [6.153, 7.311, 0.035], [5.269, 2.866, 11.276], [7.571, 9.003, 10.573], [4.466, 6.358, 9.318], [0.657, 7.867, 2.531], [5.473, 8.339, 3.58], [2.825, 4.527, 2.457], [7.861, 3.579, 7.217], [4.199, 1.989, 3.438], [8.772, 9.349, 1.14], [6.397, 10.652, 9.426], [1.691, 8.939, 5.163], [5.639, 3.122, 6.346], [6.391, 1.973, 4.335], [5.758, 8.735, 5.856], [1.152, 8.172, 8.573], [8.653, 2.577, 9.206], [10.559, 1.222, 2.278], [6.792, 1.557, 10.06], [10.66, 0.997, 10.692], [6.718, 6.626, 2.348], [3.193, 0.405, 1.984], [10.896, 7.694, 10.145], [3.267, 4.142, 10.813], [4.247, 10.084, 10.071], [0.746, 10.485, 8.947], [3.483, 8.366, 8.648], [4.906, 10.076, 2.188], [7.732, 5.897, 9.303], [9.142, 7.195, 1.992], [0.164, 3.612, 3.612], [7.777, 6.556, 6.372], [10.937, 9.511, 0.295], [10.256, 6.12, 4.418]]}}, "structure_relaxed_by_dft": {"cubic_cell_side_angstrom": 11.337, "positions_angstrom": {"N": [[5.585, 4.654, 5.341], [4.258, 3.69, 2.996], [0.272, 6.16, 5.567], [10.469, 7.388, 3.263], [8.557, 5.917, 4.955], [9.472, 1.291, 3.67], [9.702, 0.748, 6.5], [0.582, 9.427, 1.774], [0.053, 2.718, 5.064], [1.967, 7.99, 3.674], [4.282, 5.485, 7.807], [0.571, 2.241, 10.655], [2.128, 4.156, 6.518], [8.689, 3.193, 5.664], [1.609, 4.539, 3.713], [6.122, 7.089, 6.351], [10.607, 4.533, 0.184], [9.763, 1.221, 9.23], [2.183, 3.974, 0.868], [3.405, 5.853, 10.664], [3.361, 6.257, 5.198], [0.165, 2.666, 2.173], [6.11, 6.213, 9.945], [0.538, 2.207, 7.728], [3.421, 6.111, 2.246], [7.862, 5.292, 7.619], [1.047, 6.738, 1.235], [0.071, 10.8, 10.56], [7.127, 3.544, 3.335], [9.693, 1.154, 0.761], [10.083, 4.584, 3.59], [2.677, 3.611, 9.223]], "Si": [[4.09, 0.14, 6.983], [10.855, 6.226, 0.485], [8.548, 10.787, 6.15], [1.847, 5.342, 5.29], [7.21, 3.324, 1.359], [9.866, 1.946, 5.264], [3.464, 7.138, 3.67], [9.219, 8.475, 6.778], [4.814, 5.955, 6.195], [4.274, 8.578, 0.521], [3.585, 9.235, 6.508], [1.032, 11.103, 4.902], [7.924, 1.232, 0.78], [8.546, 4.28, 4.336], [0.543, 3.368, 0.626], [1.321, 2.63, 6.232], [8.026, 0.285, 3.984], [2.875, 1.178, 5.286], [0.956, 10.947, 2.586], [0.205, 7.758, 6.407], [3.435, 3.991, 7.667], [1.536, 2.295, 9.194], [5.671, 4.621, 3.567], [6.4, 10.649, 7.102], [10.762, 0.837, 7.859], [2.794, 0.405, 9.004], [2.786, 6.761, 0.74], [8.909, 4.259, 10.911], [3.772, 0.895, 11.233], [7.171, 10.765, 2.024], [8.929, 7.935, 9.053], [6.188, 7.285, 0.056], [5.221, 2.803, 11.294], [7.58, 8.991, 10.571], [4.474, 6.386, 9.319], [0.689, 7.877, 2.535], [5.491, 8.338, 3.598], [2.826, 4.512, 2.456], [7.864, 3.566, 7.197], [4.197, 1.96, 3.458], [8.788, 9.356, 1.128], [6.375, 10.619, 9.437], [1.718, 8.983, 5.133], [5.622, 3.14, 6.349], [6.39, 1.959, 4.341], [5.74, 8.724, 5.872], [1.153, 8.175, 8.551], [8.625, 2.546, 9.199], [10.582, 1.192, 2.28], [6.766, 1.524, 10.071], [10.658, 1.008, 10.682], [6.759, 6.648, 2.356], [3.162, 0.358, 2.031], [10.922, 7.717, 10.156], [3.287, 4.13, 10.808], [4.246, 10.111, 10.171], [0.753, 10.501, 8.927], [3.485, 8.421, 8.684], [4.905, 10.064, 2.204], [7.766, 5.898, 9.291], [9.181, 7.205, 1.989], [0.165, 3.614, 3.591], [7.8, 6.564, 6.378], [10.961, 9.542, 0.314], [10.267, 6.124, 4.42]]}}, "run_times": ["melt and quenches on learned NEPs in LAMMPS, and an anneal on PET-MAD-S 1.6, 6 runs (97 to 103 atoms): 5,457 to 7,201 s each on 4 vCPUs (AMD EPYC).", "r²SCAN+rVV10 relaxation in VASP, 6 runs (97 to 103 atoms): 247 to 1,250 s each on 16 vCPUs (AMD EPYC, Intel Xeon).", "r²SCAN response to a field in VASP, 4 runs (97 to 103 atoms): 639 to 3,418 s each on 16 vCPUs (AMD EPYC, Intel Xeon).", "r²SCAN response to a field in VASP (again, by damped steps, as the Born charges had missed their sum rule), 2 runs (97 atoms): 4,957 to 10,286 s each on 16 vCPUs (AMD EPYC).", "r²SCAN+rVV10 force constants in VASP, 4 runs (97 to 103 atoms): 548 to 2,031 s each on 16 vCPUs (AMD EPYC).", "r²SCAN+rVV10 elastic constants in VASP, 6 runs (97 to 103 atoms): 821 to 1,655 s each on 16 vCPUs (AMD EPYC).", "HSE06 levels in VASP, 4 runs (97 to 103 atoms): 109 to 131 s each on 16 vCPUs (AMD EPYC).", "r²SCAN optical spectrum in VASP, 4 runs (97 to 103 atoms): 415 to 876 s each on 16 vCPUs (AMD EPYC)."]}